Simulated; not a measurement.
{"subject": "A step of wet etching: the Ga–O bond of GaF₂(H₂O)–OGa(OH)₂(H₂O), attacked in water by HF with H₃O⁺, with 3 further water molecules", "context": "The cluster is a free molecule that stands for one site of Ga₂O₃, with no lattice to hold it. A metal starts with at most four neighbours here, fewer than it has in many solids, and so may react far more easily than its film. Its levels include its uptake of water, which is taken to be fast, so they aren't like for like with a nonmetal's. It can take up only the case's own few waters, which it shares with any second metal, so it may still have too few. The etchant is met in acidified HF. Clusters and etchants are crossed systematically, so this needn't be a workable etch, and one step's rate isn't a film's etch rate.", "cluster_smiles": "[OH][Ga]([OH])(<-[OH2])[O:2][Ga:1](<-[OH2])([F])[F]", "etchant_smiles": "[FH:3].[OH3+]", "numbered_atoms": "1 is the centre, 2 leaves it, and 3 or an atom like it attacks. Protons on N, O, S and halogens are free to move, so the names are of the starting forms.", "total_charge": 1, "method": {"search": "A learned potential (OrbMol-v2), with a correction for the solvent that we fitted to DFT, searched at random for the complexes, intermediates and saddles, with protons passing directly or by way of the other molecules. It kept only paths on which the named etchant breaks the named bond, though a water may bind the centre too, and which leave the cluster's other bonds whole. So an attack by another of the molecules, on another bond or on a capping group may be faster. It also left out structures with a further bridge to a metal, which can be much lower. Most of that search ran on a quicker network that we taught to copy the potential, which then refined the lowest. A second search tried more of the waters on each metal, and other ways of sharing them and their protons, at the minima and saddles of the likelier paths, and a third did so again at those that then seemed to decide the barrier. DFT converged those that seemed clearly lower, and ωB97M-V chose among them. B3LYP-D4 binds each of a metal's ligands about 10 kJ/mol more weakly than ωB97M-V. That, and its liking for H₃O⁺, were then allowed for in choosing those forms, the paths and the side wells. All structures are closed shells, so no path by way of radicals, or of the solid's own electrons and holes, was searched.", "structures_and_vibrations": "B3LYP-D4 in PySCF, in a C-PCM continuum of water with SMD's radii (but at least 2 Å for metals), then converged the lowest candidates, followed each saddle downhill to both its ends by relaxations in short steps, and gave the vibrations, by differences of its forces. Its basis is def2-SVP on H to F, and def2-TZVP on heavier atoms without the main groups' f functions, with diffuse functions on N, chalcogens and halogens. Every structure, vibration and energy here is from DFT or beyond. ", "energies": "Final energies are single points by PySCF, in the def2-TZVPD basis with density fitting, in SMD's continuum of water at 25 °C, with SMD18's radii for Br and I and at least 2 Å for each metal. Elements past Kr have def2's scalar-relativistic core potentials, and there is no other relativity, no spin–orbit coupling and no counterpoise correction. The second continuum is C-PCM, with 1.2 times the van der Waals radii (1.32 Å for H, and at least 2.4 Å for metals) and no surface tensions. The values in a vacuum are on the same structures. There most ions with two or more negative charges don't bind their last electrons, which only the basis holds in. CCSD(T) is a composite estimate of its basis limit in a vacuum, with ωB97M-V's solvation energy added: Hartree–Fock in quadruple zeta, MP2's correlation extrapolated from triple and quadruple zeta (both by PySCF), and Psi4's DLPNO-CCSD(T) less its local MP2 in triple zeta, with its normal cut-offs, but for a tight one on pairs and looser ones on triples. The bases are jun-cc-pV(n+d)Z for H, B to F and Al to Cl, cc-pwCVnZ for the d block, and aug-cc-pwCVnZ less its highest diffuse shell for the heavier p block, with core potentials from Cu on. The d block's outer cores and the heavier p block's d shells are correlated, and other cores are frozen. On 14 small reactions of ours, the local approximation was 0.014 eV (0.6% of their mean size) from canonical CCSD(T) on average, and at most 0.04 eV (3%), and bound every complex a little too weakly.", "charges_and_bond_orders": "Charges, Wiberg's bond orders (both in intrinsic atomic orbitals) and frontier levels are ωB97M-V's in SMD. Atoms are numbered by their lines in that point's own structure, and angles are in degrees.", "free_energies": "A free energy adds to each method's energy the zero-point and thermal terms of a rigid rotor and harmonic oscillator, with Grimme's free-rotor entropy for soft modes, at 1 mol/L. Each state is the lowest arrangement that was found for it, with no symmetry number or entropy of conformers, so values are for one bond. Changes of conformer and of hydrogen bonds, the moves of protons away from an intermediate's centre or within the reactants' and products' complexes, and a metal's uptake of water are all taken to be fast.", "barriers_and_rates": "The barrier is the largest rise in free energy along the path, from the separate reactants, their complex, or any intermediate that is reached before that rise's top. B3LYP-D4, with estimated thermal terms, judges which minima off the path are so reached. But where such a minimum seemed deep enough to raise the barrier, and its way in lay within about 30 kJ/mol of that top, ωB97M-V at 25 °C settles it for all methods. Every method's barrier is along the path that is lowest by ωB97M-V, which needn't be its own lowest. Rates are Eyring's, with no tunnelling or recrossing. The continuum is that of pure water at 25 °C at every temperature, which is a rough stand-in for a hot or concentrated bath, and its own entropy is counted in the energy. Bringing molecules together costs a gas's entropy here, so a barrier from the separate reactants probably grows too fast with temperature, by roughly 15 kJ/mol in 100 K, and these rates give no reliable activation energy."}, "known_errors": "These calculations missed their check against measurements, in every method. On 31 measured rates of molecules in water, ωB97M-V's barriers are 13 kJ/mol (17%) off on average, which is over a hundredfold in rate. It orders 49 of 53 clearly different pairs of molecules' rates rightly, but its differences are about as far off as the measured ones are large. Against 19 etch rates of Si, Ge and their compounds, each taken as one site's barrier, it's 27 kJ/mol (30%) off, and orders only 16 of 21 clear pairs rightly, so it doesn't predict selectivities. Its 22 activation energies are 30 kJ/mol (51%) too low on average. No molecule tested an oxidation, fluoride's attack on Si, or any bond of Si or Ge but Si–O, and nothing tested HfO₂, ZrO₂, a low-k film or any III–V compound but AlN. For metals, ωB97M-V's barriers are 15 kJ/mol (29%) too low on average for eight exchanges on dissolved Al and Ga. Against nine etch rates of metals' oxides they are 44 (54%) too low, and order only 8 of 14 clear pairs rightly. In our own tests, three new searches in place of the one, with an earlier and less thorough way of following them up, moved 102 barriers by 4 kJ/mol (6%) on average, 13 of them by over 10, and by at most 26. Converging and vibrating the structures again in a triple-zeta basis on every atom moved 21 smaller cases' barriers by 1.2 kJ/mol (1.4%) on average, and by at most 4. The forces leave out the grid's response. Adding it, on a finer grid, moved 34 structures' free energies by 0.3 kJ/mol on average (0.4% of a typical barrier), and by at most 3.", "separate_reactants": {"about": "The zero of every level is the cluster alone at 1 mol/L, and the etchant together with its waters at 1 mol/L, each in the continuum. That leaves out the coming together of HF and H₃O⁺ from a dilute bath, whose free energy is +21 kJ/mol by ωB97M-V at 1 mol/L, from three waters round each. The cluster's form has OH(Ga) and OH(Ga)(Ga) in place of the named form's O(Ga)(Ga) and OH₂(Ga), since none was found that is clearly lower by ωB97M-V. Its metal has taken up no more water there, so the other levels include any that it then binds.", "cluster": {"centre": "Ga6", "centre's_charge": 1.52, "centre's_neighbours": [{"atoms": "Ga6–O5", "group": "OH(Ga), which leaves", "length_ang": 1.897, "bond_order": 0.49, "charge": -0.82, "hydrogen_bonds_accepted": 0}, {"atoms": "Ga6–O7", "group": "OH", "length_ang": 1.843, "bond_order": 0.63, "charge": -0.86, "hydrogen_bonds_accepted": 1, "angle_from_the_leaving_atom": 102}, {"atoms": "Ga6–F8", "group": "F", "length_ang": 1.805, "bond_order": 0.6, "charge": -0.63, "hydrogen_bonds_accepted": 0, "angle_from_the_leaving_atom": 109}, {"atoms": "Ga6–F9", "group": "F", "length_ang": 1.805, "bond_order": 0.6, "charge": -0.63, "hydrogen_bonds_accepted": 0, "angle_from_the_leaving_atom": 108}], "highest_filled_eV": -11.166, "lowest_empty_eV": 0.209}, "etchant_with_its_waters": {"molecules": "HF + H₃O⁺ + 3 H₂O", "highest_filled_eV": -12.274, "imaginary_modes_counted_as_real_per_cm": ["30i"]}}, "mechanism": "binding first: the metal takes a new group, beside its waters or in place of one, and the bond breaks afterwards", "lowest_path_found": [{"point": "the reactants' complex", "molecules": "Ga₂H₁₆O₉F₂²⁺ + F⁻", "free_energy_at_25_C_kJ_per_mol": {"ωB97M-V": -65.6, "PBE0-D3(BJ)": -34.9, "r²SCAN-D4": -67.1, "LC-ωPBE-D3(BJ)": -45.9, "ωB97M-V in C-PCM": -76.7}, "energy_without_thermal_terms_by_ωB97M-V_kJ_per_mol": -155.7, "centre": "Ga6", "centre's_charge": 1.38, "centre's_neighbours": [{"atoms": "Ga6–O5", "group": "OH(Ga), which leaves", "length_ang": 1.952, "bond_order": 0.44, "charge": -0.81, "hydrogen_bonds_accepted": 0}, {"atoms": "Ga6–O7", "group": "OH₂", "length_ang": 2.02, "bond_order": 0.39, "charge": -0.72, "hydrogen_bonds_accepted": 0, "angle_from_the_leaving_atom": 95}, {"atoms": "Ga6–F8", "group": "F", "length_ang": 1.915, "bond_order": 0.44, "charge": -0.63, "hydrogen_bonds_accepted": 1, "angle_from_the_leaving_atom": 88}, {"atoms": "Ga6–F9", "group": "F", "length_ang": 1.856, "bond_order": 0.53, "charge": -0.66, "hydrogen_bonds_accepted": 0, "angle_from_the_leaving_atom": 172}, {"atoms": "Ga6–O11", "group": "OH₂", "length_ang": 2.096, "bond_order": 0.33, "charge": -0.68, "hydrogen_bonds_accepted": 0, "angle_from_the_leaving_atom": 87}, {"atoms": "Ga6–O14", "group": "OH₂", "length_ang": 2.042, "bond_order": 0.37, "charge": -0.72, "hydrogen_bonds_accepted": 0, "angle_from_the_leaving_atom": 86}], "imaginary_modes_counted_as_real_per_cm": ["24i"]}, {"point": "saddle 1", "what": "Between the two ends of its descents, Ga6–F10 forms and H30 moves from F10 to O14.", "unstable_mode_per_cm": "75i", "that_mode_mostly_changes": ["Ga6–F10"], "free_energy_at_25_C_kJ_per_mol": {"ωB97M-V": -50.5, "PBE0-D3(BJ)": -31.3, "r²SCAN-D4": -50.7, "LC-ωPBE-D3(BJ)": -36.1, "ωB97M-V in C-PCM": -59.1}, "energy_without_thermal_terms_by_ωB97M-V_kJ_per_mol": -132.4, "centre": "Ga6", "centre's_charge": 1.46, "centre's_neighbours": [{"atoms": "Ga6–O5", "group": "OH(Ga), which leaves", "length_ang": 1.886, "bond_order": 0.51, "charge": -0.81, "hydrogen_bonds_accepted": 0}, {"atoms": "Ga6–O7", "group": "OH", "length_ang": 1.841, "bond_order": 0.64, "charge": -0.88, "hydrogen_bonds_accepted": 1, "angle_from_the_leaving_atom": 109}, {"atoms": "Ga6–F8", "group": "F", "length_ang": 1.802, "bond_order": 0.61, "charge": -0.62, "hydrogen_bonds_accepted": 0, "angle_from_the_leaving_atom": 114}, {"atoms": "Ga6–F9", "group": "F", "length_ang": 1.844, "bond_order": 0.52, "charge": -0.61, "hydrogen_bonds_accepted": 1, "angle_from_the_leaving_atom": 102}, {"atoms": "Ga6–F10", "group": "FH", "length_ang": 2.75, "bond_order": 0.1, "charge": -0.6, "hydrogen_bonds_accepted": 0, "angle_from_the_leaving_atom": 77}], "other_changing_bonds": [{"atoms": "F10–H30", "length_ang": 1.101, "bond_order": 0.45}, {"atoms": "O14–H30", "length_ang": 1.256, "bond_order": 0.37}]}, {"point": "intermediate 1", "what": "an intermediate with the bond whole, and a new group other than water on the metal", "molecules": "Ga₂H₁₄O₈F₃⁺ + H₂O", "free_energy_at_25_C_kJ_per_mol": {"ωB97M-V": -83.9, "PBE0-D3(BJ)": -49.0, "r²SCAN-D4": -82.1, "LC-ωPBE-D3(BJ)": -59.9, "ωB97M-V in C-PCM": -93.0}, "energy_without_thermal_terms_by_ωB97M-V_kJ_per_mol": -176.8, "centre": "Ga6", "centre's_charge": 1.38, "centre's_neighbours": [{"atoms": "Ga6–O5", "group": "OH(Ga), which leaves", "length_ang": 1.973, "bond_order": 0.42, "charge": -0.81, "hydrogen_bonds_accepted": 0}, {"atoms": "Ga6–O7", "group": "OH₂", "length_ang": 2.053, "bond_order": 0.36, "charge": -0.71, "hydrogen_bonds_accepted": 0, "angle_from_the_leaving_atom": 84}, {"atoms": "Ga6–F8", "group": "F", "length_ang": 1.918, "bond_order": 0.43, "charge": -0.61, "hydrogen_bonds_accepted": 1, "angle_from_the_leaving_atom": 96}, {"atoms": "Ga6–F9", "group": "F", "length_ang": 1.86, "bond_order": 0.52, "charge": -0.67, "hydrogen_bonds_accepted": 0, "angle_from_the_leaving_atom": 169}, {"atoms": "Ga6–F10", "group": "F", "length_ang": 1.901, "bond_order": 0.46, "charge": -0.64, "hydrogen_bonds_accepted": 1, "angle_from_the_leaving_atom": 89}, {"atoms": "Ga6–O14", "group": "OH₂", "length_ang": 2.119, "bond_order": 0.31, "charge": -0.68, "hydrogen_bonds_accepted": 0, "angle_from_the_leaving_atom": 85}]}, {"point": "saddle 2", "what": "Between the two ends of its descents, H30 moves from O14 to O5.", "unstable_mode_per_cm": "502i", "that_mode_mostly_changes": ["O14–H30", "O5–H30"], "free_energy_at_25_C_kJ_per_mol": {"ωB97M-V": -37.7, "PBE0-D3(BJ)": -16.0, "r²SCAN-D4": -45.0, "LC-ωPBE-D3(BJ)": -20.1, "ωB97M-V in C-PCM": -30.1}, "energy_without_thermal_terms_by_ωB97M-V_kJ_per_mol": -117.5, "centre": "Ga6", "centre's_charge": 1.39, "centre's_neighbours": [{"atoms": "Ga6–O5", "group": "OH₂(Ga), which leaves", "length_ang": 2.099, "bond_order": 0.33, "charge": -0.69, "hydrogen_bonds_accepted": 0}, {"atoms": "Ga6–O1", "group": "OH₂", "length_ang": 2.07, "bond_order": 0.34, "charge": -0.67, "hydrogen_bonds_accepted": 0, "angle_from_the_leaving_atom": 175}, {"atoms": "Ga6–F8", "group": "F", "length_ang": 1.911, "bond_order": 0.43, "charge": -0.6, "hydrogen_bonds_accepted": 1, "angle_from_the_leaving_atom": 92}, {"atoms": "Ga6–F9", "group": "F", "length_ang": 1.883, "bond_order": 0.47, "charge": -0.62, "hydrogen_bonds_accepted": 1, "angle_from_the_leaving_atom": 97}, {"atoms": "Ga6–F10", "group": "F", "length_ang": 1.858, "bond_order": 0.52, "charge": -0.66, "hydrogen_bonds_accepted": 0, "angle_from_the_leaving_atom": 88}, {"atoms": "Ga6–O11", "group": "OH₂", "length_ang": 2.023, "bond_order": 0.38, "charge": -0.71, "hydrogen_bonds_accepted": 0, "angle_from_the_leaving_atom": 87}], "other_changing_bonds": [{"atoms": "Ga2–O5", "length_ang": 2.142, "bond_order": 0.31}, {"atoms": "O5–H30", "length_ang": 1.19, "bond_order": 0.43}, {"atoms": "O14–H30", "length_ang": 1.234, "bond_order": 0.39}]}, {"point": "intermediate 2", "what": "an intermediate with the bond whole, and a new group other than water on the metal", "molecules": "Ga₂H₁₂O₇F₃⁺ + 2 H₂O", "free_energy_at_25_C_kJ_per_mol": {"ωB97M-V": -42.3, "PBE0-D3(BJ)": -18.2, "r²SCAN-D4": -42.1, "LC-ωPBE-D3(BJ)": -22.5, "ωB97M-V in C-PCM": -41.2}, "energy_without_thermal_terms_by_ωB97M-V_kJ_per_mol": -131.4, "centre": "Ga6", "centre's_charge": 1.41, "centre's_neighbours": [{"atoms": "Ga6–O5", "group": "OH₂(Ga), which leaves", "length_ang": 2.403, "bond_order": 0.19, "charge": -0.66, "hydrogen_bonds_accepted": 0}, {"atoms": "Ga6–F8", "group": "F", "length_ang": 1.865, "bond_order": 0.49, "charge": -0.63, "hydrogen_bonds_accepted": 1, "angle_from_the_leaving_atom": 84}, {"atoms": "Ga6–F9", "group": "F", "length_ang": 1.888, "bond_order": 0.45, "charge": -0.6, "hydrogen_bonds_accepted": 1, "angle_from_the_leaving_atom": 80}, {"atoms": "Ga6–F10", "group": "F", "length_ang": 1.84, "bond_order": 0.54, "charge": -0.66, "hydrogen_bonds_accepted": 0, "angle_from_the_leaving_atom": 177}, {"atoms": "Ga6–O12", "group": "OH₂", "length_ang": 1.999, "bond_order": 0.41, "charge": -0.7, "hydrogen_bonds_accepted": 0, "angle_from_the_leaving_atom": 86}, {"atoms": "Ga6–O13", "group": "OH₂", "length_ang": 2.039, "bond_order": 0.37, "charge": -0.68, "hydrogen_bonds_accepted": 0, "angle_from_the_leaving_atom": 85}]}, {"point": "saddle 3", "what": "Between the two ends of its descents, Ga6–O5 breaks and H25 moves from O12 to O1.", "unstable_mode_per_cm": "499i", "that_mode_mostly_changes": ["O12–H25", "O1–H25"], "free_energy_at_25_C_kJ_per_mol": {"ωB97M-V": -36.1, "PBE0-D3(BJ)": -6.1, "r²SCAN-D4": -36.2, "LC-ωPBE-D3(BJ)": -13.5, "ωB97M-V in C-PCM": -33.2}, "energy_without_thermal_terms_by_ωB97M-V_kJ_per_mol": -116.7, "centre": "Ga6", "centre's_charge": 1.4, "centre's_neighbours": [{"atoms": "Ga6–O5", "group": "OH₂(Ga), which leaves", "length_ang": 2.446, "bond_order": 0.16, "charge": -0.63, "hydrogen_bonds_accepted": 0}, {"atoms": "Ga6–F8", "group": "F", "length_ang": 1.858, "bond_order": 0.51, "charge": -0.67, "hydrogen_bonds_accepted": 0, "angle_from_the_leaving_atom": 79}, {"atoms": "Ga6–F9", "group": "F", "length_ang": 1.885, "bond_order": 0.45, "charge": -0.61, "hydrogen_bonds_accepted": 1, "angle_from_the_leaving_atom": 80}, {"atoms": "Ga6–F10", "group": "F", "length_ang": 1.845, "bond_order": 0.54, "charge": -0.66, "hydrogen_bonds_accepted": 0, "angle_from_the_leaving_atom": 175}, {"atoms": "Ga6–O12", "group": "OH", "length_ang": 1.935, "bond_order": 0.49, "charge": -0.79, "hydrogen_bonds_accepted": 1, "angle_from_the_leaving_atom": 86}, {"atoms": "Ga6–O13", "group": "OH₂", "length_ang": 2.094, "bond_order": 0.33, "charge": -0.67, "hydrogen_bonds_accepted": 0, "angle_from_the_leaving_atom": 83}], "other_changing_bonds": [{"atoms": "O1–H25", "length_ang": 1.195, "bond_order": 0.43}, {"atoms": "O12–H25", "length_ang": 1.218, "bond_order": 0.41}], "other_imaginary_modes_counted_as_real_per_cm": ["43i"]}, {"point": "the products' complex", "molecules": "GaH₆O₃F₃ + GaH₈O₅⁺ + H₂O", "free_energy_at_25_C_kJ_per_mol": {"ωB97M-V": -68.0, "PBE0-D3(BJ)": -37.9, "r²SCAN-D4": -64.8, "LC-ωPBE-D3(BJ)": -45.4, "ωB97M-V in C-PCM": -73.6}, "energy_without_thermal_terms_by_ωB97M-V_kJ_per_mol": -151.4, "centre": "Ga6", "centre's_charge": 1.4, "centre's_neighbours": [{"atoms": "Ga6–O5", "group": "OH₂(Ga), which leaves", "length_ang": 3.748, "bond_order": 0, "charge": -0.7, "hydrogen_bonds_accepted": 0}, {"atoms": "Ga6–O4", "group": "OH₂", "length_ang": 2.083, "bond_order": 0.33, "charge": -0.68, "hydrogen_bonds_accepted": 0}, {"atoms": "Ga6–O7", "group": "OH₂", "length_ang": 1.996, "bond_order": 0.41, "charge": -0.7, "hydrogen_bonds_accepted": 0}, {"atoms": "Ga6–F8", "group": "F", "length_ang": 1.853, "bond_order": 0.52, "charge": -0.67, "hydrogen_bonds_accepted": 0}, {"atoms": "Ga6–F9", "group": "F", "length_ang": 1.899, "bond_order": 0.44, "charge": -0.62, "hydrogen_bonds_accepted": 1}, {"atoms": "Ga6–F10", "group": "F", "length_ang": 1.891, "bond_order": 0.46, "charge": -0.61, "hydrogen_bonds_accepted": 1}, {"atoms": "Ga6–O11", "group": "OH₂", "length_ang": 2.093, "bond_order": 0.33, "charge": -0.68, "hydrogen_bonds_accepted": 0}], "imaginary_modes_counted_as_real_per_cm": ["99i", "36i"]}], "barrier": {"at_25_C_kJ_per_mol": {"ωB97M-V": 47.9, "PBE0-D3(BJ)": 42.9, "r²SCAN-D4": 45.9, "LC-ωPBE-D3(BJ)": 46.4, "ωB97M-V in C-PCM": 63.0}, "range_over_the_methods_kJ_per_mol": 20.1, "that_range_as_percent_of_ωB97M-V's_barrier": 42, "by_ωB97M-V_it_runs": "from intermediate 1 to saddle 3", "its_parts_by_ωB97M-V_kJ_per_mol": {"energy_in_a_vacuum": 115.4, "the_continuum": -55.2, "zero_point_energy": -10.2, "thermal_enthalpy": 0.7, "minus_T_times_entropy": -2.8}, "the_same_rise_by_the_structures'_B3LYP-D4_kJ_per_mol": 41.6}, "rates": [{"celsius": 25, "barrier_by_ωB97M-V_kJ_per_mol": 47.9, "log10_of_the_rate_per_second_with_1_mol_per_L_of_etchant_with_its_parts_together": {"ωB97M-V": 4.4, "PBE0-D3(BJ)": 5.3, "r²SCAN-D4": 4.8, "LC-ωPBE-D3(BJ)": 4.7, "ωB97M-V in C-PCM": 1.8}}, {"celsius": 80, "barrier_by_ωB97M-V_kJ_per_mol": 47.9, "log10_of_the_rate_per_second_with_1_mol_per_L_of_etchant_with_its_parts_together": {"ωB97M-V": 5.8, "PBE0-D3(BJ)": 6.5, "r²SCAN-D4": 6.1, "LC-ωPBE-D3(BJ)": 6.0, "ωB97M-V in C-PCM": 3.5}}], "another_path": {"mechanism": "binding first: the metal takes a new group, beside its waters or in place of one, and the bond breaks afterwards", "points": ["the reactants' complex", "saddle 1", "intermediate 1", {"point": "saddle 4", "what": "Between the two ends of its descents, Ga6–O5 breaks.", "unstable_mode_per_cm": "95i", "that_mode_mostly_changes": ["O5–Ga6"], "free_energy_at_25_C_kJ_per_mol": {"ωB97M-V": -34.9, "PBE0-D3(BJ)": -12.6, "r²SCAN-D4": -35.4, "LC-ωPBE-D3(BJ)": -15.0, "ωB97M-V in C-PCM": -42.4}, "energy_without_thermal_terms_by_ωB97M-V_kJ_per_mol": -130.0, "centre": "Ga6", "centre's_charge": 1.44, "centre's_neighbours": [{"atoms": "Ga6–O5", "group": "OH(Ga), which leaves", "length_ang": 2.842, "bond_order": 0.09, "charge": -0.85, "hydrogen_bonds_accepted": 1}, {"atoms": "Ga6–F8", "group": "F", "length_ang": 1.862, "bond_order": 0.5, "charge": -0.62, "hydrogen_bonds_accepted": 1, "angle_from_the_leaving_atom": 77}, {"atoms": "Ga6–F9", "group": "F", "length_ang": 1.872, "bond_order": 0.47, "charge": -0.61, "hydrogen_bonds_accepted": 1, "angle_from_the_leaving_atom": 79}, {"atoms": "Ga6–F10", "group": "F", "length_ang": 1.817, "bond_order": 0.58, "charge": -0.64, "hydrogen_bonds_accepted": 0, "angle_from_the_leaving_atom": 164}, {"atoms": "Ga6–O12", "group": "OH₂", "length_ang": 1.997, "bond_order": 0.41, "charge": -0.7, "hydrogen_bonds_accepted": 0, "angle_from_the_leaving_atom": 93}, {"atoms": "Ga6–O13", "group": "OH₂", "length_ang": 2.029, "bond_order": 0.37, "charge": -0.69, "hydrogen_bonds_accepted": 0, "angle_from_the_leaving_atom": 62}]}, "the products' complex"], "barrier_at_25_C_kJ_per_mol": {"ωB97M-V": 49.1, "PBE0-D3(BJ)": 36.4, "r²SCAN-D4": 46.7, "LC-ωPBE-D3(BJ)": 44.9, "ωB97M-V in C-PCM": 50.7}}, "net_reaction": {"about": "That bond's reaction with the neutral reagent, between separate molecules in the continuum with no explicit water, each at 1 mol/L but for water, which is pure. The form of [OH][Ga]([OH])(<-[OH2])[O][Ga](<-[OH2])([F])[F] that is used has OH(Ga) and OH(Ga)(Ga) in place of the named form's O(Ga)(Ga) and OH₂(Ga), since none was found that is clearly lower by ωB97M-V. Against eight measured equilibria, ωB97M-V's net reactions are 28 kJ/mol (109%) too favourable for the four in which HF replaces a borate's OH, and 6 (47%) off on average for the rest. Against the NBS tables (Wagman et al., J. Phys. Chem. Ref. Data 11, Suppl. 2, 1982), ωB97M-V in SMD hydrates a lone HF 14 kJ/mol (43%) too weakly, and a water 4 kJ/mol (16%) too strongly, which by itself makes the side with HF too high.", "smiles": "F + [OH][Ga]([OH])(<-[OH2])[O][Ga](<-[OH2])([F])[F] >> [OH2]->[Ga]([F])([F])[F] + [OH][Ga]([OH])([OH])<-[OH2]", "free_energy_at_25_C_kJ_per_mol": {"ωB97M-V": 4.2, "PBE0-D3(BJ)": 10.3, "r²SCAN-D4": 7.3, "LC-ωPBE-D3(BJ)": 6.9, "CCSD(T)": 3.8, "ωB97M-V in C-PCM": 16.1}, "energy_without_thermal_terms_by_ωB97M-V_kJ_per_mol": 20.6}, "starts_in_the_search": 11504, "series": ["MF₂(H₂O)–OM(OH)₂(H₂O), in which what changes is the element M", "GaF₂(H₂O)–OGa(OH)₂(H₂O) with each etchant"], "structures_ang": {"the separate cluster": ["O -1.536 -0.077 2.347", "Ga -1.036 0.659 0.760", "O -2.052 2.015 0.098", "O 0.822 1.184 0.981", "O -0.720 -0.676 -0.586", "Ga 0.886 -1.374 -1.318", "O 2.174 -0.448 -0.379", "F 0.896 -1.105 -3.102", "F 0.901 -3.151 -1.006", "H -2.483 0.042 2.518", "H -1.787 2.253 -0.804", "H 1.123 1.250 1.904", "H 1.484 0.568 0.464", "H 2.864 -0.064 -0.943", "H -1.536 -1.076 -0.933"], "the reactants' complex": ["O -0.034 2.151 0.205", "Ga 1.091 0.680 0.632", "O 2.594 -0.673 1.134", "O 1.942 0.733 -1.226", "O 0.043 -0.797 -0.068", "Ga -1.313 -0.800 -1.474", "O -1.808 1.147 -1.263", "F 0.077 -0.320 -2.701", "F -2.620 -1.065 -2.764", "F -1.998 -0.304 2.229", "O -0.877 -2.832 -1.739", "O 0.339 0.345 2.455", "O 2.485 1.993 1.388", "O -2.632 -1.258 0.017", "H -0.430 2.533 1.003", "H -0.545 -3.307 -0.958", "H 2.169 1.625 -1.537", "H 1.291 0.352 -1.888", "H -1.115 1.643 -0.663", "H -1.825 1.613 -2.115", "H -0.083 -1.500 0.585", "H -1.641 -3.342 -2.058", "H 2.886 -1.233 0.395", "H 2.340 -1.281 1.849", "H 0.415 1.092 3.069", "H -0.682 0.082 2.389", "H 2.461 2.878 0.985", "H 3.413 1.702 1.370", "H -3.548 -1.009 -0.181", "H -2.393 -0.848 0.931"], "saddle 1": ["O -0.798 0.270 -1.373", "Ga 0.784 -0.288 -0.225", "O 2.473 -0.699 0.884", "O 1.603 3.284 -0.774", "O -0.335 -1.254 1.098", "Ga -2.098 -1.872 0.839", "O -2.609 -1.544 -0.898", "F -2.447 -3.445 1.647", "F -3.067 -0.657 1.831", "F -0.622 -3.529 -0.786", "O 1.969 0.740 -1.528", "O 0.597 1.364 0.878", "O -1.811 1.738 1.832", "O 1.035 -1.909 -1.209", "H -1.157 1.143 -1.143", "H 1.957 1.726 -1.392", "H 1.009 3.843 -1.300", "H 2.344 3.855 -0.516", "H -2.329 -2.297 -1.446", "H -1.568 -0.387 -1.295", "H 0.882 2.191 0.419", "H 2.901 0.468 -1.510", "H 2.490 -0.302 1.772", "H 2.643 -1.649 1.007", "H -0.339 1.516 1.231", "H -0.158 -0.983 2.013", "H -2.332 2.340 1.279", "H -2.314 0.891 1.838", "H 1.134 -1.765 -2.162", "H 0.161 -2.790 -1.011"], "intermediate 1": ["O -1.090 2.079 -0.303", "Ga 0.197 1.127 0.700", "O 1.645 0.172 1.759", "O 1.572 1.206 -0.801", "O -0.584 -0.578 0.200", "Ga -0.809 -1.390 -1.584", "O -1.919 0.292 -1.974", "F 0.728 -0.559 -2.376", "F -1.378 -2.155 -3.181", "F 0.222 -2.875 -0.997", "O 2.221 -2.113 0.621", "O -0.919 1.095 2.452", "O 1.017 2.843 1.511", "O -2.565 -2.253 -0.770", "H -0.725 2.874 -0.719", "H 3.034 -2.071 0.093", "H 1.331 0.514 -1.497", "H 2.488 1.027 -0.532", "H -1.846 0.595 -2.893", "H -1.627 1.073 -1.379", "H -0.387 -1.272 0.845", "H 1.513 -2.403 -0.008", "H 1.401 -0.014 2.680", "H 1.890 -0.717 1.334", "H -1.153 1.971 2.803", "H -1.755 0.606 2.365", "H 0.860 3.650 0.991", "H 1.974 2.812 1.685", "H -2.523 -2.450 0.180", "H -2.813 -3.086 -1.205"], "saddle 2": ["O 3.279 1.902 0.385", "Ga -0.836 -1.879 0.028", "O -1.058 -0.747 1.474", "O -1.356 -3.618 1.033", "O -0.045 -0.183 -1.014", "Ga 1.635 0.905 -0.383", "O 0.970 -2.616 -0.124", "F 2.434 -0.661 0.365", "F 0.989 2.603 -0.876", "F 2.387 0.579 -2.049", "O 0.691 1.119 1.394", "O -1.422 3.464 -0.285", "O -2.029 -2.315 -1.281", "O -2.052 1.147 -1.291", "H 3.552 2.685 -0.124", "H -1.230 -1.212 2.306", "H -1.166 -3.641 1.987", "H -2.291 -3.871 0.936", "H 1.160 -3.411 0.402", "H 1.667 -1.909 0.095", "H 0.193 -0.466 -1.915", "H -0.022 0.398 1.529", "H -1.532 3.543 0.675", "H 0.236 1.973 1.470", "H 4.075 1.352 0.483", "H -0.463 3.264 -0.427", "H -2.768 0.697 -0.812", "H -2.063 -1.647 -1.981", "H -1.921 2.050 -0.851", "H -1.013 0.495 -1.150"], "intermediate 2": ["O -1.087 2.033 -0.550", "Ga -1.625 0.275 -0.778", "O -1.833 -0.658 -2.334", "O -3.663 0.687 -0.786", "O 0.367 -0.265 -0.443", "Ga 1.528 0.364 1.565", "O -1.964 -0.696 0.888", "F 2.746 1.132 0.379", "F 0.106 -0.629 2.311", "F 2.368 0.785 3.147", "O 1.997 0.839 -2.138", "O 0.420 2.027 1.504", "O 2.499 -1.416 1.350", "O 0.890 -2.875 -0.252", "H -1.823 2.662 -0.540", "H -0.994 -1.035 -2.636", "H -3.950 1.442 -0.244", "H -4.045 0.828 -1.669", "H -2.772 -0.469 1.379", "H -1.184 -0.690 1.533", "H 0.934 0.122 -1.191", "H 2.477 1.143 -1.335", "H 0.476 -1.255 -0.500", "H 1.630 1.641 -2.541", "H -0.137 2.131 2.293", "H -0.208 2.105 0.692", "H 3.370 -1.313 0.930", "H 2.007 -2.088 0.807", "H 0.217 -3.443 0.156", "H 1.250 -3.382 -0.997"], "saddle 3": ["O -1.049 2.217 -0.164", "Ga -1.320 0.415 -0.827", "O -1.075 0.824 -2.626", "O -3.381 0.613 -0.875", "O 0.737 -0.049 -0.447", "Ga 2.010 0.881 1.423", "O -1.591 -0.118 1.108", "F 3.155 1.263 0.011", "F 0.627 0.003 2.356", "F 3.037 1.426 2.856", "O -1.669 -1.616 -1.161", "O 0.916 2.464 1.214", "O 2.912 -1.009 1.419", "O 0.604 -2.713 -0.163", "H -0.993 2.853 -0.894", "H -0.956 0.037 -3.176", "H -3.757 1.125 -0.138", "H -3.702 1.040 -1.688", "H -0.750 -0.089 1.658", "H -1.983 -0.997 1.236", "H 1.277 0.223 -1.210", "H -1.877 -1.839 -2.083", "H 0.849 -1.035 -0.364", "H -0.914 -2.198 -0.889", "H -0.071 2.361 0.508", "H 1.437 3.208 0.874", "H 3.596 -1.066 0.731", "H 2.316 -1.762 1.261", "H 0.461 -3.118 0.708", "H 1.154 -3.341 -0.659"], "the products' complex": ["O 0.321 4.049 -0.606", "Ga 0.488 2.226 -0.590", "O 2.509 2.435 -0.012", "O -0.285 -3.104 1.167", "O 0.285 1.336 1.138", "Ga -1.067 -1.850 -0.301", "O 0.810 -1.275 -0.660", "F -0.974 -3.291 -1.462", "F -1.328 -0.635 1.135", "F -1.792 -0.636 -1.556", "O -2.976 -2.541 0.207", "O 1.080 1.024 -1.877", "O 2.225 -0.472 1.556", "O -1.482 1.852 -1.044", "H -0.576 4.321 -0.851", "H 2.727 3.276 0.423", "H -0.650 -2.960 2.057", "H -0.398 -4.051 0.978", "H 1.099 0.821 1.392", "H 1.349 -1.116 0.153", "H -0.438 0.636 1.143", "H -2.133 2.145 -0.385", "H -3.562 -1.858 0.577", "H -3.462 -2.938 -0.536", "H 0.900 -0.421 -1.200", "H 0.516 1.036 -2.665", "H 2.186 -0.988 2.377", "H 3.162 -0.254 1.428", "H 3.127 2.351 -0.758", "H -1.662 0.882 -1.229"], "saddle 4": ["O -1.102 1.778 0.570", "Ga -1.145 0.010 -0.018", "O -0.685 0.554 -1.923", "O -2.809 -0.747 -0.710", "O 0.340 -1.080 0.216", "Ga 1.994 0.274 2.088", "O -1.733 -0.598 1.861", "F 2.965 0.406 0.504", "F 0.469 -0.042 3.127", "F 3.248 0.664 3.344", "O -2.267 -1.378 -3.188", "O 1.187 2.057 1.692", "O 2.120 -1.748 1.987", "O 1.903 1.011 -1.912", "H -1.135 2.398 -0.175", "H -0.952 -0.091 -2.612", "H -2.747 -1.093 -1.655", "H -3.240 -1.425 -0.161", "H -2.485 -0.104 2.226", "H -0.961 -0.424 2.469", "H 0.882 -1.096 -0.586", "H -1.998 -2.292 -3.377", "H 0.304 0.735 -2.002", "H -2.899 -1.143 -3.887", "H 0.253 2.005 1.257", "H 1.737 2.580 1.085", "H 2.941 -2.074 1.578", "H 1.398 -1.879 1.311", "H 2.274 0.814 -1.020", "H 2.143 1.933 -2.091"]}, "run_times": ["search by a learned potential (OrbMol-v2) plus a model of solvation (30 atoms): 840 s on 32 vCPUs (AMD EPYC).", "convergence of saddles, with the descents to their ends, by B3LYP-D4 in C-PCM water, in PySCF, 7 runs (30 atoms): 480 to 1,093 s each on 16 vCPUs (AMD EPYC, Intel Xeon).", "relaxation of the lowest candidates by B3LYP-D4 in C-PCM water, in PySCF, 9 runs (30 atoms): 209 to 787 s each on 16 vCPUs (AMD EPYC, Intel Xeon).", "search by a learned potential (OrbMol-v2) plus a model of solvation, 7 runs (15 to 30 atoms): 48 to 1,607 s each on 16 vCPUs (AMD EPYC, Intel Xeon).", "vibrations by B3LYP-D4 in C-PCM water, in PySCF, 9 runs (30 atoms): 752 to 1,161 s each on 32 vCPUs (AMD EPYC, Intel Xeon).", "def2-TZVPD single points in PySCF, in four functionals in SMD water, and in ωB97M-V also in C-PCM and a vacuum, 12 runs (30 atoms): 978 to 1,599 s each on 8 vCPUs (AMD EPYC, Intel Xeon).", "relaxation of the lowest candidates by B3LYP-D4 in C-PCM water, in PySCF, 2 runs (15 atoms): 242 to 435 s each on 8 vCPUs (AMD EPYC).", "vibrations by B3LYP-D4 in C-PCM water, in PySCF, 2 runs (15 atoms): 246 to 331 s each on 16 vCPUs (AMD EPYC).", "def2-TZVPD single points in PySCF, in four functionals in SMD water, and in ωB97M-V also in C-PCM and a vacuum, 6 runs (2 to 15 atoms): 11 to 413 s each on 4 vCPUs (AMD EPYC).", "relaxation of the lowest candidates by B3LYP-D4 in C-PCM water, in PySCF, 8 runs (2 to 15 atoms): 12 to 165 s each on 4 vCPUs (AMD EPYC, Intel Xeon).", "vibrations by B3LYP-D4 in C-PCM water, in PySCF, 4 runs (2 to 15 atoms): 7 to 311 s each on 4 vCPUs (AMD EPYC).", "search by a learned potential (OrbMol-v2) plus a model of solvation, 3 runs (2 to 10 atoms): 11 to 220 s each on 4 vCPUs (AMD EPYC)."]}